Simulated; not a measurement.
{"formula": "CaPt2Al", "space_group": "P6_3/mmc", "property": "optical response and colour of a metal", "method": {"name": "r²SCAN", "program": "dft", "known_error": "In our tests on 21 metals, its reflectance near 633 nm missed the measured one by 4 percentage points in the median, but by 19 to 28 in copper, TiN and AuAl₂, and in an earlier test by 38 in VN."}, "notes": ["The spectrum is that of independent particles, without local fields or spin–orbit coupling. The free electrons' damping isn't calculated, but taken as 0.1 eV. The transitions between bands are smeared by 0.1 eV, and their lifetimes, which would smooth peaks and dips, are left out.", "A reflectance is a flat surface's at normal incidence, and the colour is that of its mirror reflection in daylight. They and ε are means over polarisations. The film is free-standing and has that mean ε, and the sunlight is AM1.5G. The sphere is far smaller than the wavelength, and a value for a range is a mean over photon energy. The dip is the lowest clear local minimum from 390 to 750 nm, and its place is only rough.", "The lowest plasmon is taken as the first energy at which ε₁ rises through zero with an ε₂ under 2, or under 5 if that zero is sharp. The strongest peak of energy loss can lie far higher. Over 8 eV ε₁ often grazes zero, so the plasmon can be many eV wide, and another zero could have counted. Its energy hasn't been tested against measurement."], "caution": "The crystal's structure or ground state is in some doubt; see the notes after the results.", "values": {"unscreened_plasma_energy_of_free_electrons_eV": 5.64, "least_unscreened_plasma_energy_over_polarisations_eV": 5.25, "polarisation_of_plasmon_and_onset": "none, as they are those of the mean ε", "lowest_plasmon_eV": 12.02, "interband_onset_eV": null, "reflectance_percent": {"450 nm": 51, "550 nm": 46, "633 nm": 52, "650 nm": 54}, "permittivity_at_633_nm": {"ε1": -4.8, "ε2": 7.8}, "dip_in_reflectance": {"wavelength_nm": 520, "reflectance_percent": 45}, "interband_ε2": {"0.5 eV": 77, "0.75 eV": 51, "1 eV": 29, "1.25 eV": 17, "1.5 eV": 9.6, "2 eV": 7.6, "3 eV": 7.1, "5 eV": 4.8}, "plasmonic_quality_−ε1/ε2_at_633_nm": 0.61, "colour_CIELAB": {"L*": 74, "a*": 6, "b*": -3, "C*": 7}, "sunlight_absorbed_by_an_opaque_piece_percent": 34, "daylight_through_a_10_nm_film_percent": 42, "width_of_hyperbolic_range_eV": 0.0, "absorption_of_a_small_sphere_in_water_um2_per_um3": {"400 to 700 nm": 23, "700 to 1350 nm": 7.9}, "mean_interband_ε2_from_800_to_2500_nm": 36}, "structure": {"cell": {"a": 4.296, "c": 9.636}, "sites": [["Ca", "2c", "1/3", "2/3", 0.25], ["Pt", "4f", "1/3", "2/3", 0.5691], ["Al", "2a", 0, 0, 0]], "relaxed_in": "r²SCAN", "starting_structure": "a calculated one from the Alexandria database"}, "ground_state": {"method": "r²SCAN", "program": "dft", "energy_above_hull_meV_per_atom": 130, "magnetic_order": "none"}, "notes_on_the_results": {"notes": ["The free electrons' plasma energy is 5.64 eV (5.8 across c and 5.3 along c). The mean ε₁ first rises through zero at 3.39 eV, but with an ε₂ of 7.0 that is too damped to count as a plasmon. The lowest zero that is sharp, or has little loss, is the plasmon at 12.02 eV.", "Up to 8 eV, the mean ε₂ of the transitions between bands has local peaks of 88 at 0.6 eV, 11 at 2.6 eV and 8.3 at 3.8 eV. It is already over 1 at 0.3 eV, the lowest energy that is looked at, so no onset is given. A clear window, in which it stays under 1 just above the plasmon, is looked for only where the plasmon lies under 5 eV.", "At 633 nm, by axis, ε is −8.4 + 8.9i across c and 2.4 + 5.7i along c. Depending on the polarisation, it reflects 65% across c and 27% along c, a contrast of 39 points by the unrounded values.", "Between 0.5 and 5 eV, a small sphere of it in water absorbs with its most prominent peak at 1.60 eV, where its cross-section for each volume is 20 μm² per μm³ and ε is −3.3 + 3.5i for the polarisation that absorbs most. By 5 eV that cross-section has risen further, to 81. The sphere's plasmon needs ε₁ near −3.5 and a small ε₂.", "From 1.77 eV to 3.87 eV, ε₁ is negative for one polarisation and positive for another, and that is the widest of several such stretches. But to count as hyperbolic it has to be larger in size than ε₂ in both, and no such range is 0.05 eV wide. Within that stretch it comes nearest at 2.08 eV, where ε is −6.0 + 9.3i across c and 3.3 + 6.7i along c.", "The remaining notes are on the crystal's structure and ground state.", "The crystal lies 130 meV per atom above another structure of this formula, one from our own calculations in space group R-3m."]}, "run_times": {"this_property": ["r²SCAN single point with independent-particle optics (8 atoms, 500 k-points, 126 bands, k·p interpolation between the k-points): 87 s on 4 vCPUs (Intel Xeon)."]}}